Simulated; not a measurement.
{"formula": "ErNiAl4", "space_group": "Cmcm", "property": "electric field gradients and quadrupole couplings", "method": {"name": "r²SCAN", "program": "our DFT code", "known_error": "In our tests on 74 crystals, 83 quadrupole couplings of various elements lay typically 10% from the measured ones, and within 25% four times in five, though small ones can be far off."}, "notes": ["The gradients are for atoms at rest. Vzz is the tensor's principal value of largest size. A coupling is the size of eQVzz/h, for the isotope's tabulated quadrupole moment Q (Stone, IAEA, INDC(NDS)-0833, 2021). A site's number counts its element's sites in the structure's order.", "The gradient at Ni is less sure than the known error says. In our repeats of gradients over 0.3 × 10²¹ V/m² that passed our other checks, our DFT code's and VASP's sizes differed by over a quarter at 17 of 48 sites of Ni and 12 of 44 of Ir, against 4% of all others.", "In our tests on five metals of lanthanides with 4f in the core, each relaxed in both codes, our DFT code's and VASP's gradients at atoms other than the lanthanide and Pt differed by up to a quarter, and small ones and their asymmetries by more.", "Any hyperfine field from the 4f moments of Er is left out.", "The remaining notes are on the crystal's structure and ground state.", "Er is calculated as trivalent, with its 4f electrons held in the core, so their moment and levels are left out. Its PAW file is pslibrary's, regenerated with an added f projector that was set by agreement with VASP."], "caution": "Some of these results are doubtful; see the notes after them.", "structure": {"cell": {"a": 4.018, "b": 15.208, "c": 6.584}, "sites": [["Er", "4c", 0, 0.3811, 0.25], ["Ni", "4c", 0, 0.7274, 0.25], ["Al", "4a", 0, 0, 0], ["Al", "4c", 0, 0.5763, 0.25], ["Al", "8f", 0, 0.1886, 0.0533]], "relaxed_in": "r²SCAN", "starting_structure": "a calculated one from the Materials Project"}, "values": {"sites": {"Er": {"Vzz_1e21_V_per_m2": null}, "Ni": {"Vzz_1e21_V_per_m2": -1.96, "asymmetry": 0.98, "isotope": "61Ni", "quadrupole_coupling_size_MHz": 7.7, "highest_NQR_line_MHz": 4.42}, "Al1": {"Vzz_1e21_V_per_m2": 1.57, "asymmetry": 0.95, "Vzz_axis": "at 47° to its shortest bond (to Al)", "isotope": "27Al", "quadrupole_coupling_size_MHz": 5.58, "highest_NQR_line_MHz": 1.49}, "Al2": {"Vzz_1e21_V_per_m2": -3.59, "asymmetry": 0.02, "Vzz_axis": "along b (towards a neighbouring Ni)", "isotope": "27Al", "quadrupole_coupling_size_MHz": 12.7, "highest_NQR_line_MHz": 3.82}, "Al3": {"Vzz_1e21_V_per_m2": 2.06, "asymmetry": 0.76, "Vzz_axis": "along b", "isotope": "27Al", "quadrupole_coupling_size_MHz": 7.31, "highest_NQR_line_MHz": 2.01}}}, "ground_state": {"method": "r²SCAN", "program": "our DFT code", "energy_above_hull_meV_per_atom": 0, "magnetic_order_without_4f_moments": "none"}, "notes_on_the_results": {"notes": ["In 10²¹ V/m², Vzz comes out as +11.3 (asymmetry 0.08) at Er. That isn't given as a value, since the 4f electrons are frozen as a round shell, which leaves out their own gradient.", "By Löwdin's projections, Al1's p orbital along the axis of Vzz holds 0.65 electrons, and the two across it 0.76 each on average; Al2's p orbital along the axis of Vzz holds 0.85 electrons, and the two across it 0.66 each on average; Al3's p orbital along the axis of Vzz holds 0.71 electrons, and the two across it 0.81 each on average. These counts move charge from anions to cations, so they compare only between sites with like neighbours, and to about 0.03 electron. So small an imbalance says little about the gradient.", "At Ni, a coarser mesh of k-points may change the gradient by up to a quarter, or by 0.04 × 10²¹ V/m² where it is small.", "Where the asymmetry is near 1, Vzz's sign and axis say little."]}, "run_times": {"this_property": ["Our DFT code, r²SCAN single point with electric field gradients, 2 runs (12 atoms): 6 s (480 k-points) and 13 s (1,080 k-points) on 16 vCPUs (AMD EPYC).", "Our DFT code, r²SCAN single point (12 atoms, 480 k-points): 11 s on 16 vCPUs (AMD EPYC).", "Together these used 8.0 vCPU-minutes."]}}